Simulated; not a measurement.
{"formula": "Mg2Co3Ni", "space_group": "R-3m", "property": "magnetic ground state among collinear orders", "method": {"name": "r²SCAN", "program": "dft", "known_error": "On metals of V to Ni other than oxides and halides in our tests, it told rightly whether a magnet has a net moment or is an antiferromagnet in 82 of 96, made strong magnets' net moments 14% too large on average, and gave moments to 13 of 22 that have no magnetic order. Its competing phases and elements may have used any of our builds. Put on one zero, their energies agreed within 0.13 meV per atom in nine of ten, but about one magnetic run in fifty ended in another state."}, "notes": ["The moments are spins alone, and a site's is that within a sphere whose radius is about 0.4 of its atom's shortest bond.", "Moments that are too large can reverse the polarisation's sign, as they do in iron.", "r²SCAN puts the magnetic metals Cr, Fe and Co too low in energy beside many of their compounds, so one that has been made can seem unstable, most of all where that element is among its competing phases.", "In our tests r²SCAN made most magnetic metals' net moments too large, a few by over half. A weak moment can be several times too large, and even a large one may not be real."], "caution": "Some of these results are doubtful; see the notes after them.", "structure": {"cell": {"a": 4.748, "c": 12.18}, "sites": [["Mg", "6c", 0, 0, 0.3741], ["Co", "9d", 0.5, 0, 0.5], ["Ni", "3a", 0, 0, 0]], "relaxed_in": "r²SCAN", "starting_structure": "a calculated one from the Alexandria database"}, "values": {"magnetic_order": "ferromagnetic", "kind_of_order_is_decided_in_this_method": true, "net_moment_μB_per_formula_unit": 5.23, "magnetisation_T": 0.77, "site_moments_μB": {"Mg": -0.09, "Co": 1.82, "Ni": 0.56}, "spin_polarisation_at_fermi_level_percent": -56, "list_of_orders": [{"order": "parallel spins", "energy_meV_per_magnetic_atom": 0}, {"order": "spins opposed in none of the Co–Co pairs at 2.38 Å and half at 4.27 Å", "energy_meV_per_magnetic_atom": 15.1}, {"order": "spins opposed in none of the Co–Co pairs at 2.38 Å and all at 4.27 Å", "energy_meV_per_magnetic_atom": 15.1}, {"order": "spins opposed in 1/3 of the Co–Co pairs at 2.38 Å and 2/3 at 4.27 Å", "energy_meV_per_magnetic_atom": 109}]}, "ground_state": {"method": "r²SCAN", "program": "dft", "energy_above_hull_meV_per_atom": 50}, "notes_on_the_results": {"notes": ["By their coarse meshes of k-points, the list's energies can be several meV off.", "The polarisation is averaged over about 0.1 eV, and is negative since it favours the minority spin.", "This is the lowest state found from 11 collinear starts. The list's distances and energies, per Co or Ni atom, are from rougher runs with fewer k-points, on the structure relaxed from parallel spins. With the two compared states relaxed and with the full k-points, the best other state (spins opposed in none of the pairs at 2.38 Å and all at 4.27 Å) lies 13.7 meV per Co or Ni atom higher. The list leaves out further states, from +113 up."]}}